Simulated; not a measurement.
{"formula": "C9H12CuN2O7", "space_group": "P-1", "property": "effective masses", "method": {"name": "r²SCAN+rVV10 without spin–orbit coupling or phonons, as the bare bands' conductivity masses, averaged over each edge's carriers at 300 K", "program": "The DFT code and BoltzTraP2 26.3.1"}, "notes": ["A carrier's mass is the harmonic mean over directions.", "The distance to the next band is the least at one k-point, among the states within 0.1 eV of the edge.", "A density-of-states mass is that of one band with both spins which would hold as many carriers.", "The moments are held in their order, which a real crystal may have lost at 300 K. Another order, even of nearly the same energy, can halve or double a heavy mass.", "Values are capped at 50 mₑ. A heavier mass is only rough, and the interpolation's noise can make it far too light.", "Coordinates of k are in the reciprocal axes of the conventional cell.", "The remaining notes are on the crystal's structure and ground state.", "r²SCAN binds monovalent Cu in oxides too weakly against divalent Cu and the metal, by about 0.1 eV for each Cu atom in our test against measurement. So it makes Cu₂O unstable against CuO and Cu, though the real one is stable.", "Without a U, the gap in r²SCAN+rVV10 of a compound with moments on an open d shell can be several times too narrow.", "r²SCAN+rVV10 can choose the wrong magnetic order, or give one to a crystal that really has none."], "caution": "Some of these results are doubtful; see the notes after them.", "structure": {"cell": {"a": 7.688, "b": 8.378, "c": 10.223, "alpha": 71.03, "beta": 84.02, "gamma": 66.08}, "sites": [["N", "2i", -0.0047, 0.0084, 0.1939], ["N", "2i", 0.4128, 0.5929, 0.2473], ["H", "2i", 0.0554, 0.8718, 0.8868], ["H", "2i", 0.0882, 0.0164, 0.7237], ["H", "2i", 0.0292, 0.7349, 0.4365], ["H", "2i", 0.0829, 0.3153, 0.1333], ["H", "2i", 0.1294, 0.3955, 0.2578], ["H", "2i", 0.1705, 0.2569, 0.8741], ["H", "2i", 0.2052, 0.4138, 0.5963], ["H", "2i", 0.2688, 0.0633, 0.487], ["H", "2i", 0.3729, 0.0161, 0.6241], ["H", "2i", 0.3486, 0.0964, 0.848], ["H", "2i", 0.3639, 0.66, 0.7071], ["H", "2i", 0.5107, 0.2162, 0.5225], ["Cu", "2i", 0.5017, 0.2872, 0.9327], ["C", "2i", 0.1652, 0.8876, 0.1807], ["C", "2i", 0.1648, 0.6438, 0.4097], ["C", "2i", 0.1868, 0.3549, 0.166], ["C", "2i", 0.1871, 0.5227, 0.0496], ["C", "2i", 0.2464, 0.7027, 0.2859], ["C", "2i", 0.2602, 0.466, 0.4967], ["C", "2i", 0.3654, 0.1815, 0.2072], ["C", "2i", 0.4319, 0.3541, 0.4564], ["C", "2i", 0.4962, 0.5777, 0.6698], ["O", "2i", 0.0628, 0.675, 0.0508], ["O", "2i", 0.2504, 0.0386, 0.5865], ["O", "2i", 0.2657, 0.9225, 0.0788], ["O", "2i", 0.3034, 0.5089, 0.9516], ["O", "2i", 0.2946, 0.229, 0.8311], ["O", "2i", 0.3752, 0.0693, 0.3246], ["O", "2i", 0.501, 0.1496, 0.1237]], "relaxed_in": "r²SCAN+rVV10", "starting_structure": "a measured one from the Crystallography Open Database"}, "values": {"electron_mass_mₑ": "over 50", "electron_masses_by_direction_mₑ": {"at 16° from [10−1]": "over 50", "at 14° from [1−10]": "over 50", "at 15° from [111]": "over 50"}, "electron_density_of_states_mass_mₑ": 19, "effective_density_of_conduction_states_at_300_K_per_cm3": 2e+21, "conduction_bottom_at": "zone-boundary point k = (0.5, 0, 0)", "distance_to_the_next_conduction_band_of_its_spin_eV": 0.0, "distance_to_the_conduction_bottom_of_the_other_spin_eV": 0.57, "hole_mass_mₑ": "over 50", "hole_masses_by_direction_mₑ": {"at 8° from b": 24, "at 22° from the normal to the bc plane": "over 50", "at 19° from the normal to the ab plane": "over 50"}, "hole_density_of_states_mass_mₑ": 14, "effective_density_of_valence_states_at_300_K_per_cm3": 1.3e+21, "valence_top_at": "near k = (0.29, 0.07, −0.48)", "distance_to_the_next_valence_band_of_its_spin_eV": 0.0, "distance_to_the_valence_top_of_the_other_spin_eV": 0.04}, "ground_state": {"method": "r²SCAN+rVV10", "program": "dft", "energy_above_hull_meV_per_atom": 154, "magnetic_order": "ferromagnetic", "kind_of_order_is_decided_in_this_method": false}, "notes_on_the_results": {"notes": ["Electrons, whose edge lies at the zone-boundary point k = (0.5, 0, 0): 140 mₑ at 16° from [10−1], 480 at 14° from [1−10] and 2400 at 15° from [111], with a harmonic mean of 310. Their density-of-states mass, that of one band with both spins which would hold as many carriers as all their valleys do, is 18.8 mₑ. At the edge's own wavevector, the next band of its spin lies 0.02 eV higher. Among the states within 0.1 eV of the edge, that vertical distance falls to zero. The other spin's edge lies about 0.57 eV higher.", "The valence band comes within 0.02 eV of its top at the zone-boundary point k = (0.5, 0, 0) too.", "Holes, whose edge lies at a point near k = (0.29, 0.07, −0.48): 24.5 mₑ at 8° from b, 100 at 22° from the normal to the bc plane and 270 at 19° from the normal to the ab plane, with a harmonic mean of 55. Their band comes within 0.02 eV of that edge at the zone-boundary point k = (0.5, 0, 0), where the gap counts as direct. Their density-of-states mass, that of one band with both spins which would hold as many carriers as all their valleys do, is 14.1 mₑ. At the edge's own wavevector, the next band of its spin lies 0.12 eV lower. Among the states within 0.1 eV of the edge, that vertical distance falls to zero. The other spin's edge lies about 0.04 eV lower.", "HSE06 puts the conduction bottom in the other spin, so the electrons' masses may differ from these.", "The gap of these bands, 1.99 eV, is well under HSE06's, 4.20, but HSE06 can overstate the gaps of such compounds, so either may be the nearer.", "The remaining notes are on the crystal's structure and ground state.", "Its volume ends 7% smaller than in the measured structure from which it began. The calculation leaves out thermal and zero-point expansion.", "The magnetic order is undecided, since the lowest states are too close to rank with confidence."], "on_the_method": {"known_error": "We have no test on magnets or on crystals of molecules or on bands as narrow as its electrons' and holes', whose masses depend strongly on the functional, and whose real carriers often hop as small polarons."}}, "run_times": {"this_property": ["r²SCAN+rVV10 single point with band energies, 6 runs (62 atoms, 80 k-points, spin-polarised): from 61 s (bands at 7 k-points) to 5.8 min (bands at 320 k-points) on 16 vCPUs (Intel Xeon), summing to 16 min.", "BoltzTraP2, band interpolation and Boltzmann transport (62 atoms, 6 bands, 177 irreducible k-points): 4 s on 4 vCPUs (AMD EPYC).", "Together these used 4.3 vCPU-hours."]}}